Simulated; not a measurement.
{"formula": "Ti3TaFe", "space_group": "C2/m", "property": "magnetic moments under pressure", "method": {"name": "r²SCAN, from cells of slightly less and more volume with the shape and atoms relaxed, at 0 K", "program": "dft", "known_error": "In our tests of r²SCAN on three strongly magnetic metals, the net moment's fall with pressure was within 12% of the measured one in two of them, but three times too small in YFe₂, and in 29 crystals whose d ln m/d ln V was 1 or more, another meta-GGA found no magnetic order in half, and typically differed by a factor of two in the rest."}, "notes": ["The values leave out spin–orbit coupling.", "The remaining notes are on the crystal's structure and ground state.", "r²SCAN puts the magnetic metals Cr, Fe and Co too low in energy beside many of their compounds, so one that has been made can seem unstable, most of all where that element is among its competing phases.", "r²SCAN can give a metal moments that are too large, or that the real one lacks, and can choose the wrong order."], "caution": "The crystal's structure or ground state is in some doubt; see the notes after the results.", "values": {"log_moment_slope_with_log_volume": 5.75, "hydrostatic_bulk_modulus_GPa": 135}, "structure": {"cell": {"a": 15.668, "b": 3.027, "c": 6.796, "beta": 102.74}, "sites": [["Ti", "4i", 0.0028, 0, 0.214], ["Ti", "4i", 0.1861, 0, 0.8813], ["Ti", "4i", 0.2004, 0, 0.3277], ["Ta", "4i", 0.4016, 0, 0.452], ["Fe", "4i", 0.4005, 0, 0.9441]], "relaxed_in": "r²SCAN", "starting_structure": "a calculated one from the Alexandria database"}, "ground_state": {"method": "r²SCAN", "program": "dft", "energy_above_hull_meV_per_atom": 73, "magnetic_order": "antiferromagnetic", "kind_of_order_is_decided_in_this_method": false}, "notes_on_the_results": {"notes": ["With 2% less and more volume (steps of 0.02 in ln V), and the shape and atoms relaxed, in the same magnetic order, the pressure changes by +2.78 and −2.60 GPa, which is a bulk modulus of 135 GPa. Each 1% of volume changes a by 0.29%, b by 0.33% and c by 0.39%, and the angles too.", "The integral of the spin density's size, which is 0.50 μB per atom, changes by −11.86% when squeezed and by +11.15% when stretched, so d ln m/d ln V is 5.75.", "The remaining notes are on the crystal's structure and ground state.", "The magnetic order is undecided, since the lowest states are too close to rank with confidence."]}, "run_times": {"this_property": ["r²SCAN relaxation in a fixed cell, 7 runs (20 atoms, 308 k-points, spin-polarised): from 97 s (2 steps) to 3.4 min (4 steps) on 16 vCPUs (Intel Xeon), summing to 19 min."]}}